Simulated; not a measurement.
{"formula": "Ba2AgSbO6", "space_group": "I4/m", "property": "band gap", "method": {"name": "HSE06, without phonons or spin–orbit coupling, but for the values that name the coupling", "program": "dft", "known_error": "In our one test on a compound with trivalent Cu, Ag or Au, the mixed-valent AgO, HSE06's gap was a few tenths of an eV narrower than the measured one, though it often overstates other metals' gaps between d levels."}, "notes": ["HSE06's band edges were sought on its k-mesh, at points where the ground state's bands lie at or near their edges, and where its own levels pointed to a narrower gap. So a place that symmetry doesn't fix is usually taken from those bands, and is only rough.", "The change that spin–orbit coupling makes to the gap is from HSE06 made self-consistent with it.", "Coordinates of k are in the reciprocal axes of the conventional cell."], "values": {"band_gap_eV": 1.86, "gap_type": "indirect", "valence_top_at": "zone-boundary point k = (0, 0, 1)", "conduction_bottom_at": "zone-boundary point k = (0.5, 0.5, 0.5)", "least_direct_gap_eV": 2.04, "least_direct_gap_at": "near k = (0.49, 0.27, 0.36)", "band_gap_with_spin_orbit_eV": 1.86, "least_direct_gap_with_spin_orbit_eV": 2.04}, "structure": {"cell": {"a": 5.629, "c": 9.213}, "sites": [["Ag", "2a", 0, 0, 0], ["Ba", "4d", 0, 0.5, 0.25], ["Sb", "2b", 0, 0, 0.5], ["O", "4e", 0, 0, 0.2896], ["O", "8h", 0.201, 0.2992, 0]], "relaxed_in": "r²SCAN", "starting_structure": "a calculated one from the Alexandria database"}, "ground_state": {"method": "r²SCAN", "program": "dft", "energy_above_hull_meV_per_atom": 28, "band_gap_eV": 1.0, "band_gap_with_spin_orbit_eV": 0.97, "magnetic_order": "none"}, "notes_on_the_results": {"notes": ["In hindsight, the test on AgO probably shows no error of HSE06's."]}, "run_times": {"this_property": ["HSE06 single point with band energies, 2 runs (10 atoms): 11 s (3×3×3 k-mesh, bands at 5 k-points) and 24 s (5×5×5 k-mesh, bands at 7 k-points) on 16 vCPUs (AMD EPYC).", "HSE06+SOC single point with band energies (10 atoms, 3×3×3 k-mesh, bands at 5 k-points): 68 s on 16 vCPUs (AMD EPYC).", "Together these used 27 vCPU-minutes."]}}